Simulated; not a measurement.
{"formula": "Cu3PSe4", "space_group": "I-42m", "property": "second-order optical susceptibility", "method": {"name": "r²SCAN perturbation theory to third order, for the electrons at low frequency with the ions held", "program": "The DFT code, with our own scripts for the figures over directions", "known_error": "The error of these figures isn't known, since our tests against measurement counted no such run."}, "notes": ["The response has local fields but no excitons, and keeps r²SCAN's own gap, which is about 0.3 eV on its k-mesh, though a mesh can miss the band edges.", "Copper's filled 3d levels lie too high in r²SCAN, which often makes the gap far too narrow, so the electrons' response may be several times too large.", "A direction in square brackets is a lattice vector's.", "The remaining notes are on the crystal's structure and ground state.", "r²SCAN puts Cu's and Ag's filled d levels too high, so such a compound's gap is typically 0.6 to 1.1 eV too narrow, and can close."], "caution": "Some of these results are doubtful; see the notes after them.", "structure": {"cell": {"a": 5.497, "c": 10.826}, "sites": [["Cu", "2a", 0, 0, 0], ["Cu", "4d", 0, 0.5, 0.25], ["P", "2b", 0, 0, 0.5], ["Se", "8i", 0.239, 0.239, 0.3767]], "relaxed_in": "r²SCAN", "starting_structure": "a calculated one from the Open Quantum Materials Database"}, "values": {"powder_d_pm_per_V": null, "largest_d_with_pump_and_harmonic_polarised_alike_pm_per_V": null}, "ground_state": {"method": "r²SCAN", "program": "dft", "energy_above_hull_meV_per_atom": 0, "magnetic_order": "none"}, "notes_on_the_results": {"notes": ["This run failed a check, so its figures are only in these notes, as calculated, and aren't given as values. In r²SCAN the gap is only 0.28 eV, under our limit of 0.3 eV, below which a response of third order may be far off. In r²SCAN the least direct gap is only 0.28 eV, under our limit of 0.7 eV, below which a response of third order depends strongly on the gap, and may not be converged.", "d = χ⁽²⁾/2 in pm/V, with x, y and z along a, b and c: d₁₄ = −588, and symmetry gives the rest.", "Kurtz and Perry's root mean square over orientations, as for a powder, is 497 pm/V. With the pump and its harmonic polarised alike, d reaches 679 pm/V, along [221].", "The electrons' refractive index at low frequency is 3.877 for light polarised across c and 3.969 along it. Miller's ratio, the powder's d over the cube of the mean susceptibility of 14.3, is 0.171 pm/V. The run bounds its own numerical error at 0.13 pm/V in an entry of d."]}, "run_times": {"this_property": ["r²SCAN DFPT Raman tensors and χ⁽²⁾ with their ground state (8 atoms, 5×5×5 k-mesh, 10×10×10 k-mesh for the density and further k-points of its own for the field's response): 19 min on 16 vCPUs (AMD EPYC)."]}}